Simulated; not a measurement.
{"formula": "Be2SnSiAs4", "space_group": "I-4", "property": "point defect", "of": {"defect": "Al on Si's site"}, "method": {"name": "r²SCAN supercell at one k-point, searched from several starting structures in PBEsol, corrected for its size, and set against HSE06's band edges", "program": "VASP 6.6.1, with our DFT code for the band edges and the permittivity, and pydefect 0.10.1 for the correction", "known_error": "Twenty-four acceptors' levels were 0.26 eV from measured ones on average, and mostly too deep; formation energies were 0.5 eV off for Schottky and Frenkel pairs, nearly all in halides, and a like calculation of neutral oxygen vacancies was 0.8 eV off."}, "notes": ["Charges from +1 to −1 were calculated, in a supercell of 48 atoms whose images lie 10.2 Å apart. There, at one mean-value k-point, away from Γ, VASP relaxed seven defect structures with PBEsol, and then, with r²SCAN, the best at each charge that the defect held. A relaxation stops, often at its first step in the second functional, once it is predicted to gain under 4 meV more in the first or 8 meV in the second, and that gain is counted. One that runs out of steps may have up to 50 meV left. The size correction (after Kumagai and Oba) uses a static permittivity of 12.0 to 12.1 by axis.", "Only the nearest neighbours are listed, so longer bonds may be left out.", "The remaining notes are on the crystal's structure and ground state.", "With spin–orbit coupling a gap in r²SCAN is usually too narrow, so it needn't be nearer the real one than the gap without."], "caution": "Some of these results are doubtful; see the notes after them.", "values": {"host_band_gap_eV": 1.31, "stable_charges": [0, -1], "transition_levels": [{"charges": "0/-1", "above_valence_band_eV": 0.03, "below_conduction_band_eV": 1.28, "kind": "shallow acceptor"}], "formation_energy_with_fermi_level_at_valence_band_top_eV": {"0": 0.44, "-1": 0.47}, "formation_energy_with_fermi_level_in_mid_gap_eV": -0.18, "growth_for_these_energies": {"favours_the_defect": "most", "chemical_potentials_from_elements_at_0_K_eV": {"Al": -0.94, "Si": -0.47}, "in_equilibrium_with": ["the phases into which the crystal would decompose, in its place", "solid BeSiAs₂ from the Materials Project", "solid AlAs from the Materials Project", "solid Be₃As₂ from our own calculations", "solid BeAs₂ (structure by analogy)"]}}, "structure": {"cell": {"a": 5.475, "c": 10.974}, "sites": [["Be", "2a", 0, 0, 0], ["Be", "2c", 0, 0.5, 0.25], ["Sn", "2b", 0, 0, 0.5], ["Si", "2d", 0, 0.5, 0.75], ["As", "8g", 0.2164, 0.23, 0.1322]], "relaxed_in": "r²SCAN", "starting_structure": "a calculated one from the Open Quantum Materials Database"}, "ground_state": {"method": "r²SCAN", "program": "our DFT code", "energy_above_hull_meV_per_atom": 14, "magnetic_order": "none"}, "notes_on_the_results": {"notes": ["Aligned by the mean electrostatic potential, HSE06's valence-band top lies 0.21 eV below r²SCAN's, and its conduction-band bottom 0.15 eV above r²SCAN's, whose gap is 0.95 eV with the supercell's settings. These values leave out spin–orbit coupling, which narrows the ground state's gap by 0.10 eV. Unless it is said below, a deep level stays put while those edges move, so its depth changes by that edge's shift.", "The level (0/−1) is shallow: no deeper state of its hole was found by a search that began in PBEsol, and a hydrogen-like model with a calculated band mass of 0.33 free-electron masses binds it by roughly 0.031 eV.", "At a charge of −1, it has 4 As at 2.44 Å, where Si had 4 As at 2.38 Å.", "These energies put the crystal 14 meV per atom above its competing phases of other formulas, which is within the functional's error, so it is taken as level with them, which narrows the chemical potentials' range or fixes them.", "With the Fermi level at the valence-band top, the formation energy is 1.26 eV at a charge of +1. By these runs that charge is never stable, and in a larger cell the defect may not keep it.", "With the Fermi level less than 0.84 eV below the conduction-band bottom its energy is below zero, so it would form until it had pushed the Fermi level back.", "The remaining notes are on the crystal's structure and ground state.", "At its size, the gap in r²SCAN is typically 20 to 40% too narrow, by our tests, and can be under half the real one."]}, "run_times": {"this_property": ["Our DFT code, r²SCAN single point (8 atoms, 75 k-points): 7 s on 4 vCPUs (AMD EPYC).", "Our DFT code, HSE06 single point with band energies (8 atoms, 5×5×5 k-mesh, bands at 4 k-points): 92 s on 16 vCPUs (AMD EPYC).", "Our DFT code, r²SCAN single point with band energies (8 atoms, 128 k-points, bands at 4 k-points): 9 s on 4 vCPUs (AMD EPYC).", "Our DFT code, r²SCAN DFPT Γ-point phonons, permittivity and Born charges with their ground state (8 atoms, 128 k-points, 432-point k-mesh for the density and further k-points of its own for the field's response): 82 s on 16 vCPUs (AMD EPYC).", "pydefect, finite-size charge corrections, 7 runs: 2 to 3 s each on 4 vCPUs, summing to 17 s.", "Its runs, timed or not, include those on the perfect crystal, and any on an element, but not those behind its hull of competing phases."]}}